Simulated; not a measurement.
{"formula": "Mg2Rh3Sb", "space_group": "Cmmm", "property": "Mössbauer parameters", "of": {"nucleus": "121Sb"}, "method": {"name": "r²SCAN", "program": "dft", "known_error": "In our tests its isomer shifts missed 16 measured ones by 0.5 mm/s on average, and its quadrupole couplings missed 83 measured ones of various elements, three of them Sb's, by 10% in the median."}, "notes": ["The parameters are for atoms at rest. Velocities are for the γ ray of 37.13 keV. The coupling is eQVzz, for the ground level's tabulated quadrupole moment Q of −543 mb (Stone, IAEA, INDC(NDS)-0833, 2021).", "The isomer shift is against InSb, from the density at the nucleus by a straight line that is fitted to the measured shifts of 16 sites. In our tests that line put InSb itself at +0.47 mm/s, and not at zero. How well it ranks similar crystals hasn't been tested.", "Spin–orbit coupling is left out, which can move the gradients at and beside Sb. In our tests it moved some heavy elements' by next to nothing, and Bi's in Bi₂Se₃ by over half."], "values": {"sites": {"Sb": {"isomer_shift_mm_per_s": 3.44, "quadrupole_coupling_mm_per_s": -0.8, "Vzz_1e21_V_per_m2": 1.82, "asymmetry": 0.79, "Vzz_axis": "along b"}}}, "structure": {"cell": {"a": 4.457, "b": 13.432, "c": 6.188}, "sites": [["Mg", "2a", 0, 0, 0], ["Mg", "2d", 0, 0, 0.5], ["Mg", "4i", 0, 0.3328, 0], ["Rh", "4l", 0, 0.5, 0.2486], ["Rh", "8n", 0, 0.1718, 0.2606], ["Sb", "4j", 0, 0.3425, 0.5]], "relaxed_in": "r²SCAN", "starting_structure": "a calculated one from the Alexandria database"}, "ground_state": {"method": "r²SCAN", "program": "dft", "energy_above_hull_meV_per_atom": 53, "magnetic_order": "none"}, "notes_on_the_results": {"notes": ["By Löwdin's projections, Sb's valence shell holds 1.50 s and 3.46 p electrons, of which the p orbital along the axis of Vzz holds 1.12 electrons, and the two across it 1.17 each on average. These counts move charge from anions to cations, so they compare only between sites with like neighbours, and to about 0.03 electron. In our tests an imbalance of under 0.2 electron followed the gradient poorly. In a few test crystals an s electron was worth about −19 mm/s of shift, and a p electron +1.", "The remaining notes are on the crystal's structure and ground state.", "The crystal lies 53 meV per atom above another structure of this formula, one from OQMD in space group P-3m1."]}, "run_times": {"this_property": ["r²SCAN single point with electric field gradients (12 atoms, 1,050 k-points): 17 s on 16 vCPUs (Intel Xeon).", "r²SCAN single point with electric field gradients (12 atoms, 480 k-points): 62 s on 4 vCPUs (Intel Xeon).", "r²SCAN single point (12 atoms, 480 k-points): 86 s on 4 vCPUs (Intel Xeon).", "Together these used 14 vCPU-minutes."]}}